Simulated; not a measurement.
{"formula": "CaYSc2", "space_group": "P4mm", "property": "a calculation that gave no result", "of": {"calculation": "magnetocrystalline anisotropy", "settings": {"functional": "r2SCAN", "self-consistent": false}}, "method": {"name": "magnetocrystalline anisotropy, for the crystal as relaxed in r²SCAN", "program": "dft"}, "notes": ["The remaining notes are on the crystal's structure and ground state.", "r²SCAN can give a metal moments that are too large, or that the real one lacks, and can choose the wrong order."], "structure": {"cell": {"a": 3.605, "c": 9.607}, "sites": [["Ca", "1a", 0, 0, 0], ["Y", "1b", 0.5, 0.5, 0.305], ["Sc", "1a", 0, 0, 0.5281], ["Sc", "1b", 0.5, 0.5, 0.7247]], "relaxed_in": "r²SCAN", "starting_structure": "a calculated one from the Alexandria database"}, "ground_state": {"method": "r²SCAN", "program": "dft", "energy_above_hull_meV_per_atom": 105, "magnetic_order": "ferrimagnetic"}, "notes_on_the_results": {"notes": ["The anisotropy is not settled, since the spins' response to spin–orbit coupling could not be solved."]}, "run_times": {"this_calculation": ["r²SCAN single point with force-theorem magnetic anisotropy, stopped by an error (4 atoms, 288 k-points, spin-polarised): 43 s on 16 vCPUs (Intel Xeon)."]}}